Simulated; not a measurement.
{"material": "TiAl on BP(001)", "family": "semiconductors under one contact", "design": {"semiconductor": "BP", "face": "(001)", "contact": "TiAl"}, "name": "TiAl on BP(001)", "semiconductor": "BP", "semiconductor_face": "(001)", "contact": "TiAl", "contact_structure": "L1₀", "contact_space_group": "P4/mmm", "spin": "none, so any magnetic order is left out", "terminating_element": null, "segregated_element": null, "method": "Periodic cells of alternating semiconductor and contact, each with two interfaces and its own orientation of the contact, which takes the strain. The learned potential PET-MAD chose each cell's endings and arrangement. Our DFT code then relaxed all but the semiconductor's middle in r²SCAN (PAW, 480 eV). A barrier joins r²SCAN's Fermi level to the bulk's HSE06 band edges through the electrostatic potential in that middle, with spin–orbit coupling in the valence edge. It and the interface energy are means of the cell's two interfaces. The interface energy is against the bulk semiconductor and the strained contact, whose strain energy is the learned potential's, at the chemical potentials given, which are in the middle of any range that is left free, and against the pure element for any added atoms. That with no reservoir has each cell at the potentials that favour it least, of those that the two crystals allow. A relaxation has settled once its forces are under 0.12 eV/Å and the next step promises under 0.03 eV, or once they are under 0.35 eV/Å and two steps have gained under 0.03 eV.", "check_against_measurements": {"summary": "The calculated electron barriers were compared with 84 published values, for cleanly laid metals and a few silicides on 16 semiconductors, and their difference between two semiconductors under one contact was 0.42 eV off (root mean square), or 0.38 eV without two partly finished cases. Diamond, SiC, GaN and ZnO were then set aside, as their barriers had been 0.6 to 1.2 eV off in separate checks of changing the contact, and on the other eleven it was 0.30 eV off, against 0.58 eV for predicting none, with barriers that were 0.16 eV too low on average, and nearly 0.4 eV on ZnS, ZnTe and CdTe. The difference between two contacts on one III–V crystal was worse than predicting none, and so was that between two nitrides or other such compounds on Si or Ge. On Ge, counting a later comparison, six of the seven contacts that were calculated under 0.35 eV measure 0.49 to 0.60. The ordered alloys, InAs, GaSb, AlSb, AlP, BP, BAs, BeTe, CdSe, the polar faces of CdS, compound contacts on any of these but Si and Ge, hole barriers, interface energies and the effect of changing the face are unchecked.", "properties": {"electron barrier": {"bar": "missed, with an error in a change of 0.42 eV, against a bar of 0.40 and 1.50 for predicting no change, once two partly finished cases are counted", "least_change_taken_as_resolved": "0.45 eV"}}, "failed": {"a barrier's change between two contacts on one III–V crystal": "an error in a change of 0.22 eV, against a bar of 0.40 and 0.17 for predicting no change", "a barrier's change between two nitrides or other such compounds on Si or Ge": "an error in a change of 0.36 eV, against a bar of 0.40 and 0.26 for predicting no change"}}, "notes": ["with one cell, the barrier is that of the arrangement found, and another search could give a different one", "every interface is clean and at 0 K; the search lets the outer 3 to 4 Å of each crystal mix, which for a reactive metal can take up most or all of the contact, as that may be only 11 Å thick", "the search is short and can miss the lowest arrangement, and the barriers have no image lowering or band bending", "the k-mesh is shifted to leave out the zone's centre, so states at a band's very edge aren't sampled; a negative barrier means that the Fermi level lies in the band, and its size is rough", "VASP supplied the band edges' small steps from the k-mesh to the true extrema, and the spin–orbit shift"], "caution": "Some of these results are doubtful; see the notes after them.", "electron_barrier_eV": 0.91, "hole_barrier_eV": 1.04, "hse06_band_gap_eV": 1.95, "interface_energy_J_per_m2": 0.88, "interface_energy_with_no_reservoir_J_per_m2": 1.7, "values_are": "means over the cells", "cells_without_a_result": 0, "barrier_standard_error_eV": 0.14, "barrier_standard_error_is": "from the 0.14 eV by which such a contact's cells usually scatter", "chemical_potentials_against_the_elements_eV": {"B": -0.48, "P": -0.48, "Ti": -0.45, "Al": -0.45}, "cells": [{"contact_face": "(001)", "contact_strains_percent": [2.0, 2.0], "area_angstrom2": 41.1, "formula": "Al15B36P40Ti20", "electron_barrier_eV": 0.91, "hole_barrier_eV": 1.04, "interface_energy_J_per_m2": 0.88, "k_mesh": [4, 4, 1], "largest_force_eV_per_angstrom": 0.069, "relaxation_settled": true, "thickest_mixed_layer_angstrom": 0.6, "contact_atoms": 35, "contact_atoms_over_3.6_angstrom_from_the_semiconductors": 23, "structure_from_the_learned_potential": {"lattice_angstrom": [[6.409, 0.0, 0.0], [0.0, 6.409, 0.0], [-2.771, 2.989, 36.22]], "species": ["Al", "Al", "Al", "Al", "Al", "Ti", "Ti", "Ti", "Ti", "Ti", "P", "P", "Ti", "P", "P", "B", "B", "B", "B", "P", "P", "P", "P", "B", "B", "B", "B", "P", "P", "P", "P", "B", "B", "B", "B", "P", "P", "P", "P", "B", "B", "B", "B", "P", "P", "P", "P", "B", "B", "B", "B", "P", "P", "P", "P", "B", "B", "B", "B", "P", "P", "P", "P", "B", "B", "B", "B", "P", "P", "P", "P", "B", "B", "B", "B", "P", "P", "P", "P", "B", "B", "B", "B", "P", "P", "P", "P", "Ti", "Ti", "Ti", "Ti", "Al", "Al", "Al", "Al", "Al", "Ti", "Ti", "Ti", "Ti", "Ti", "Al", "Al", "Al", "Al", "Al", "Ti", "Ti", "Ti", "Ti", "Ti"], "cartesian_positions_angstrom": [[3.164, 2.803, -14.366], [1.878, 5.383, -14.363], [0.447, 1.486, -14.334], [5.584, 4.07, -14.322], [4.383, 0.187, -14.308], [1.241, 3.491, -12.586], [2.365, 0.887, -12.445], [6.35, 5.925, -12.302], [4.887, 2.038, -12.23], [3.85, 4.827, -12.057], [2.879, 2.837, -10.944], [5.942, 3.811, -10.91], [0.606, 1.812, -10.36], [1.732, 6.103, -10.351], [4.877, 0.284, -10.32], [3.263, 6.354, -9.13], [0.076, 6.393, -9.116], [2.496, 3.111, -9.051], [0.513, 3.34, -8.915], [3.175, 4.741, -8.018], [3.117, 1.56, -7.985], [0.036, 1.641, -7.905], [0.053, 4.872, -7.904], [4.76, 1.618, -6.871], [4.793, 4.755, -6.859], [1.639, 4.871, -6.762], [1.607, 1.572, -6.74], [1.609, 0.007, -5.613], [1.62, 3.22, -5.665], [4.783, -0.011, -5.721], [4.809, 3.193, -5.686], [3.214, 3.208, -4.532], [3.213, 0.004, -4.524], [6.415, 3.203, -4.54], [6.39, -0.004, -4.539], [3.205, 4.807, -3.399], [3.205, 1.602, -3.399], [6.409, 4.807, -3.399], [6.409, 1.602, -3.399], [4.807, 1.602, -2.266], [4.807, 4.807, -2.266], [1.602, 1.602, -2.266], [1.602, 4.807, -2.266], [4.807, 3.205, -1.133], [4.807, 0.0, -1.133], [1.602, 3.205, -1.133], [1.602, 0.0, -1.133], [0.0, 0.0, 0.0], [0.0, 3.205, 0.0], [3.205, 0.0, 0.0], [3.205, 3.205, 0.0], [0.0, 1.602, 1.133], [0.0, 4.807, 1.133], [3.205, 1.602, 1.133], [3.205, 4.807, 1.133], [1.602, 4.807, 2.266], [1.602, 1.602, 2.266], [4.807, 4.807, 2.266], [4.807, 1.602, 2.266], [1.602, 0.0, 3.399], [1.602, 3.205, 3.399], [4.807, 0.0, 3.399], [4.807, 3.205, 3.399], [3.2, 3.203, 4.532], [3.199, 0.0, 4.537], [0.004, 3.206, 4.532], [0.005, -0.0, 4.537], [3.191, 4.801, 5.666], [3.2, 1.605, 5.673], [0.003, 4.803, 5.673], [0.011, 1.607, 5.666], [4.818, 1.602, 6.783], [4.794, 4.808, 6.783], [1.601, 1.606, 6.829], [1.601, 4.801, 6.828], [4.804, 6.41, 7.894], [4.804, 3.205, 7.909], [1.6, 6.408, 7.953], [1.601, 3.204, 7.993], [3.246, 0.032, 9.051], [6.363, 6.378, 9.052], [6.358, 3.219, 9.095], [3.252, 3.19, 9.097], [3.213, 4.85, 10.189], [6.393, 1.558, 10.189], [3.092, 1.582, 10.3], [0.105, 4.825, 10.302], [4.807, 3.205, 11.184], [4.804, 0.003, 11.506], [1.384, 1.417, 12.075], [1.817, 5.0, 12.076], [4.173, 4.444, 13.786], [5.438, 1.976, 13.786], [0.156, 5.9, 13.911], [3.047, 0.521, 13.911], [1.602, 3.207, 14.018], [3.566, 2.55, 15.92], [0.98, 1.318, 15.864], [4.807, 0.004, 15.924], [2.224, 5.098, 15.86], [6.046, 3.867, 15.917], [5.454, 1.928, 17.904], [2.886, 0.633, 17.888], [0.322, 5.778, 17.889], [4.157, 4.495, 17.908], [1.602, 3.215, 17.886], [3.516, 2.56, 19.893], [0.969, 1.289, 19.85], [4.812, 0.009, 19.934], [2.24, 5.132, 19.88], [6.087, 3.846, 19.902]]}, "structure_relaxed_in_r2scan": {"lattice_angstrom": [[6.409, 0.0, 0.0], [0.0, 6.409, 0.0], [-2.772, 3.008, 36.211]], "species": ["Al", "Al", "Al", "Al", "Al", "Ti", "Ti", "Ti", "Ti", "Ti", "P", "P", "Ti", "P", "P", "B", "B", "B", "B", "P", "P", "P", "P", "B", "B", "B", "B", "P", "P", "P", "P", "B", "B", "B", "B", "P", "P", "P", "P", "B", "B", "B", "B", "P", "P", "P", "P", "B", "B", "B", "B", "P", "P", "P", "P", "B", "B", "B", "B", "P", "P", "P", "P", "B", "B", "B", "B", "P", "P", "P", "P", "B", "B", "B", "B", "P", "P", "P", "P", "B", "B", "B", "B", "P", "P", "P", "P", "Ti", "Ti", "Ti", "Ti", "Al", "Al", "Al", "Al", "Al", "Ti", "Ti", "Ti", "Ti", "Ti", "Al", "Al", "Al", "Al", "Al", "Ti", "Ti", "Ti", "Ti", "Ti"], "cartesian_positions_angstrom": [[3.169, 2.779, -14.406], [1.868, 5.351, -14.401], [0.448, 1.455, -14.365], [5.576, 4.052, -14.373], [4.373, 0.169, -14.338], [1.23, 3.452, -12.654], [2.358, 0.826, -12.475], [6.342, 5.884, -12.332], [4.884, 2.052, -12.259], [3.846, 4.8, -12.122], [2.881, 2.844, -10.952], [5.985, 3.846, -10.938], [0.589, 1.818, -10.394], [1.761, 6.136, -10.334], [4.855, 0.292, -10.331], [3.276, 6.367, -9.106], [0.089, 6.414, -9.121], [2.463, 3.123, -9.05], [0.53, 3.326, -8.902], [3.167, 4.747, -8.019], [3.106, 1.575, -7.975], [0.037, 1.65, -7.901], [0.054, 4.875, -7.916], [4.762, 1.621, -6.87], [4.794, 4.76, -6.866], [1.634, 4.874, -6.766], [1.602, 1.575, -6.735], [1.605, 0.007, -5.611], [1.615, 3.223, -5.666], [4.782, -0.009, -5.723], [4.811, 3.198, -5.69], [3.212, 3.21, -4.537], [3.214, 0.003, -4.525], [6.414, 3.204, -4.541], [6.387, -0.006, -4.539], [3.205, 4.807, -3.399], [3.205, 1.602, -3.399], [6.409, 4.807, -3.399], [6.409, 1.602, -3.399], [4.807, 1.602, -2.266], [4.807, 4.807, -2.266], [1.602, 1.602, -2.266], [1.602, 4.807, -2.266], [4.807, 3.205, -1.133], [4.807, 0.0, -1.133], [1.602, 3.205, -1.133], [1.602, 0.0, -1.133], [0.0, 0.0, 0.0], [0.0, 3.205, 0.0], [3.205, 0.0, 0.0], [3.205, 3.205, 0.0], [0.0, 1.602, 1.133], [0.0, 4.807, 1.133], [3.205, 1.602, 1.133], [3.205, 4.807, 1.133], [1.602, 4.807, 2.266], [1.602, 1.602, 2.266], [4.807, 4.807, 2.266], [4.807, 1.602, 2.266], [1.602, 0.0, 3.399], [1.602, 3.205, 3.399], [4.807, 0.0, 3.399], [4.807, 3.205, 3.399], [3.198, 3.203, 4.534], [3.197, -0.0, 4.538], [0.006, 3.206, 4.534], [0.008, 0.0, 4.538], [3.194, 4.802, 5.671], [3.199, 1.605, 5.675], [0.005, 4.804, 5.675], [0.01, 1.608, 5.671], [4.815, 1.606, 6.779], [4.799, 4.804, 6.779], [1.602, 1.608, 6.839], [1.603, 4.801, 6.84], [4.807, 6.409, 7.898], [4.807, 3.204, 7.912], [1.603, 6.409, 7.971], [1.603, 3.204, 8.011], [3.252, 0.028, 9.07], [6.362, 6.382, 9.068], [6.353, 3.217, 9.11], [3.262, 3.193, 9.109], [3.216, 4.844, 10.216], [6.401, 1.564, 10.216], [3.111, 1.582, 10.31], [0.097, 4.829, 10.309], [4.81, 3.208, 11.261], [4.808, 0.0, 11.527], [1.411, 1.413, 12.091], [1.796, 5.006, 12.092], [4.174, 4.448, 13.827], [5.432, 1.963, 13.824], [0.178, 5.911, 13.95], [3.024, 0.502, 13.951], [1.6, 3.209, 14.029], [3.558, 2.535, 15.929], [0.971, 1.323, 15.872], [4.808, 0.003, 15.929], [2.226, 5.09, 15.861], [6.048, 3.875, 15.931], [5.455, 1.918, 17.879], [2.879, 0.623, 17.88], [0.326, 5.778, 17.883], [4.15, 4.498, 17.885], [1.602, 3.217, 17.867], [3.512, 2.559, 19.843], [0.981, 1.296, 19.797], [4.805, 0.007, 19.894], [2.23, 5.126, 19.853], [6.083, 3.84, 19.846]]}}], "notes_on_the_results": {"notes": ["in cell 1 the two interfaces together are rich in the semiconductor's anions, as the search could choose among a face's endings and add atoms; a real contact with fewer to draw on could have another barrier", "the search could add or remove atoms at the chemical potentials given, as if from a reservoir, and the interface energy includes what that gained; had the two crystals been their only source, with pure elements left over, the same cells would give 1.70 J/m², or less if those elements reacted in turn"]}, "run_times": ["structure search with the learned potential PET-MAD (111 atoms): 890 s on 16 vCPUs (AMD EPYC).", "r²SCAN relaxation in our DFT code (111 atoms): 114 s on 16 vCPUs (Intel Xeon).", "r²SCAN single point in our DFT code (111 atoms): 250 s on 16 vCPUs (Intel Xeon)."]}